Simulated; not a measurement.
{"material": "amorphous Si₀.₇P₀.₃O₂.₁₅ on GaN", "family": "amorphous insulators on GaN and silicon carbide", "design": {"channel": "GaN", "host": "Si", "guest": "P", "share": 0.3, "nitrogen": 0}, "what": "one periodic stack of amorphous Si₀.₇P₀.₃O₂.₁₅ and GaN(0001), with two interfaces", "formula": "Ga120H18N120O95P12Si28", "method": "Quenched from the melt with the learned potential PET-MAD, and partly relaxed in r²SCAN with the channel's inner planes held. The barriers use this stack's line-up, HSE06 edges for the channel, and dielectric-dependent PBE0 edges for the vibrating glass. The channel is two mirrored halves, whose backs are capped with hydrogen and face each other across a gap.", "check_against_measurements": {"summary": "Barriers for holes were compared with 18 photoemission values from three groups, mostly of simple oxides on GaN. A change of insulator within one group's values was 0.63 eV off, against 1.03 eV for predicting no change, but among the metal oxides alone it was hardly better than predicting no change. Barriers for electrons failed the same check (1.6 eV off, no better than no change), and oxynitrides, the interface's own dipole and the other properties are unchecked.", "properties": {"barrier for holes": {"bar": "missed, with an error in a change of 0.63 eV, where 0.5 was allowed and predicting no change gives 1.03", "least_change_taken_as_resolved": "0.65 eV"}}, "failed": {"barrier for electrons": "an error in a change of 1.63 eV, against a bar of 0.50 and 1.60 for predicting no change"}}, "known_limit": "Against 12 measured cases on GaN and SiC, ten of this method's conduction edges were within about 0.8 eV, as often high as low. MgO's was about 3 eV too low, and that of an oxide of Al and Ti 1.5 eV too high. So a change in the barrier for electrons between insulators was no better than predicting none.", "caveats": ["By our own rule, a cell is partly crystallised if its cations' strongest Bragg peak is over half a perfect crystal's. Glassy ones have 0.15 to 0.4 of it, and some lie between.", "The hybrid's gaps of these glasses can miss those of real films by about 2 eV either way. Silica's is 9.9 eV against a measured 8.9 (Afanas'ev and Stesmans, 2000), and MgO's barriers on GaN are 2.3 eV for holes and 0.1 for electrons, against a measured 1.2 and 2.8 (Supardan and colleagues, 2019)."], "against_photoemission": "This very pair wasn't compared. In the check's SiO₂ on GaN, the barrier for holes is within 0.1 eV of the median of 2 series of measurements (whose values span 1.2 eV). This design may miss by another amount.", "quench_ps": 13.8, "partly_crystallised": false, "strongest_bragg_peak_of_the_cations": 0.305, "barriers_ev": {"electrons": 3.763, "holes": 2.453}, "r2scan_gap_at_one_k_point_ev": 0.162, "largest_force_left_ev_angstrom": 0.036, "structure_from_learned_potential": {"lattice_angstrom": [[9.567, 5.524, 0.0], [-9.567, 5.524, 0.0], [0.0, 0.0, 49.86]], "sites_fractional": [["Ga", 0.9985, 0.4967, 0.5627], ["Ga", 0.1641, 0.8309, 0.5629], ["Ga", 0.999, 0.9994, 0.561], ["Ga", 0.1649, 0.3335, 0.5562], ["Ga", 0.3363, 0.6673, 0.5671], ["Ga", 0.3348, 0.1696, 0.5608], ["Ga", 0.498, 0.4956, 0.5652], ["Ga", 0.6692, 0.8335, 0.5635], ["Ga", 0.4944, 0.005, 0.5661], ["Ga", 0.6678, 0.3377, 0.56], ["Ga", 0.8356, 0.6648, 0.5622], ["Ga", 0.8316, 0.1621, 0.5646], ["N", 0.1699, 0.6643, 0.5512], ["N", 0.3309, 0.9992, 0.5502], ["N", 0.1677, 0.1677, 0.549], ["N", 0.3332, 0.502, 0.5504], ["N", 0.4996, 0.8383, 0.5529], ["N", 0.4979, 0.3352, 0.5485], ["N", 0.6644, 0.6625, 0.5511], ["N", 0.8316, 0.9995, 0.5485], ["N", 0.6644, 0.1648, 0.5518], ["N", 0.8372, 0.4998, 0.5481], ["N", 0.0008, 0.8343, 0.549], ["N", 0.9952, 0.3271, 0.5491], ["Ga", 0.1678, 0.6661, 0.5117], ["Ga", 0.3334, 0.9991, 0.511], ["Ga", 0.1667, 0.1654, 0.5096], ["Ga", 0.3355, 0.5027, 0.5108], ["Ga", 0.4999, 0.8344, 0.5123], ["Ga", 0.4997, 0.3346, 0.5102], ["Ga", 0.6664, 0.6661, 0.5116], ["Ga", 0.8326, 0.0, 0.5105], ["Ga", 0.6662, 0.1653, 0.5115], ["Ga", 0.8344, 0.5005, 0.51], ["Ga", 0.0002, 0.8331, 0.5104], ["Ga", 0.9973, 0.3321, 0.51], ["N", 0.0, 0.5, 0.4978], ["N", 0.1667, 0.8333, 0.4978], ["N", 0.0, 0.0, 0.4978], ["N", 0.1667, 0.3333, 0.4978], ["N", 0.3333, 0.6667, 0.4978], ["N", 0.3333, 0.1667, 0.4978], ["N", 0.5, 0.5, 0.4978], ["N", 0.6667, 0.8333, 0.4978], ["N", 0.5, 0.0, 0.4978], ["N", 0.6667, 0.3333, 0.4978], ["N", 0.8333, 0.6667, 0.4978], ["N", 0.8333, 0.1667, 0.4978], ["Ga", 0.0, 0.5, 0.4585], ["Ga", 0.1667, 0.8333, 0.4585], ["Ga", 0.0, 0.0, 0.4585], ["Ga", 0.1667, 0.3333, 0.4585], ["Ga", 0.3333, 0.6667, 0.4585], ["Ga", 0.3333, 0.1667, 0.4585], ["Ga", 0.5, 0.5, 0.4585], ["Ga", 0.6667, 0.8333, 0.4585], ["Ga", 0.5, 0.0, 0.4585], ["Ga", 0.6667, 0.3333, 0.4585], ["Ga", 0.8333, 0.6667, 0.4585], ["Ga", 0.8333, 0.1667, 0.4585], ["N", 0.1667, 0.6667, 0.4457], ["N", 0.3333, 1.0, 0.4457], ["N", 0.1667, 0.1667, 0.4457], ["N", 0.3333, 0.5, 0.4457], ["N", 0.5, 0.8333, 0.4457], ["N", 0.5, 0.3333, 0.4457], ["N", 0.6667, 0.6667, 0.4457], ["N", 0.8333, 1.0, 0.4457], ["N", 0.6667, 0.1667, 0.4457], ["N", 0.8333, 0.5, 0.4457], ["N", 0.0, 0.8333, 0.4457], ["N", 1.0, 0.3333, 0.4457], ["Ga", 0.1667, 0.6667, 0.4065], ["Ga", 0.3333, 1.0, 0.4065], ["Ga", 0.1667, 0.1667, 0.4065], ["Ga", 0.3333, 0.5, 0.4065], ["Ga", 0.5, 0.8333, 0.4065], ["Ga", 0.5, 0.3333, 0.4065], ["Ga", 0.6667, 0.6667, 0.4065], ["Ga", 0.8333, 1.0, 0.4065], ["Ga", 0.6667, 0.1667, 0.4065], ["Ga", 0.8333, 0.5, 0.4065], ["Ga", 0.0, 0.8333, 0.4065], ["Ga", 1.0, 0.3333, 0.4065], ["N", 0.0, 0.5, 0.3936], ["N", 0.1667, 0.8333, 0.3936], ["N", 0.0, 0.0, 0.3936], ["N", 0.1667, 0.3333, 0.3936], ["N", 0.3333, 0.6667, 0.3936], ["N", 0.3333, 0.1667, 0.3936], ["N", 0.5, 0.5, 0.3936], ["N", 0.6667, 0.8333, 0.3936], ["N", 0.5, 0.0, 0.3936], ["N", 0.6667, 0.3333, 0.3936], ["N", 0.8333, 0.6667, 0.3936], ["N", 0.8333, 0.1667, 0.3936], ["Ga", 0.0, 0.5, 0.3544], ["Ga", 0.1667, 0.8333, 0.3544], ["Ga", 0.0, 0.0, 0.3544], ["Ga", 0.1667, 0.3333, 0.3544], ["Ga", 0.3333, 0.6667, 0.3544], ["Ga", 0.3333, 0.1667, 0.3544], ["Ga", 0.5, 0.5, 0.3544], ["Ga", 0.6667, 0.8333, 0.3544], ["Ga", 0.5, 0.0, 0.3544], ["Ga", 0.6667, 0.3333, 0.3544], ["Ga", 0.8333, 0.6667, 0.3544], ["Ga", 0.8333, 0.1667, 0.3544], ["N", 0.1667, 0.6667, 0.3415], ["N", 0.3333, 1.0, 0.3415], ["N", 0.1667, 0.1667, 0.3415], ["N", 0.3333, 0.5, 0.3415], ["N", 0.5, 0.8333, 0.3415], ["N", 0.5, 0.3333, 0.3415], ["N", 0.6667, 0.6667, 0.3415], ["N", 0.8333, 1.0, 0.3415], ["N", 0.6667, 0.1667, 0.3415], ["N", 0.8333, 0.5, 0.3415], ["N", 0.0, 0.8333, 0.3415], ["N", 1.0, 0.3333, 0.3415], ["H", 0.3333, 1.0, 0.3211], ["H", 0.1667, 0.1667, 0.3211], ["H", 0.3333, 0.5, 0.3211], ["H", 0.5, 0.8333, 0.3211], ["H", 0.6667, 0.6667, 0.3211], ["H", 0.6667, 0.1667, 0.3211], ["H", 0.8333, 0.5, 0.3211], ["H", 0.0, 0.8333, 0.3211], ["H", 1.0, 0.3333, 0.3211], ["Ga", 0.0014, 0.5046, 0.0023], ["Ga", 0.1699, 0.8244, 0.9961], ["Ga", 0.9996, 0.9966, 0.0003], ["Ga", 0.1639, 0.3336, 0.9995], ["Ga", 0.3389, 0.6652, 0.0027], ["Ga", 0.3297, 0.1625, 0.9987], ["Ga", 0.5022, 0.4964, 0.0011], ["Ga", 0.6694, 0.8341, 0.0006], ["Ga", 0.5026, 0.9999, 0.0021], ["Ga", 0.6602, 0.326, 0.0016], ["Ga", 0.838, 0.6611, 0.0008], ["Ga", 0.834, 0.1632, 0.0021], ["N", 0.1748, 0.666, 0.0139], ["N", 0.332, 0.9994, 0.0124], ["N", 0.166, 0.1665, 0.0116], ["N", 0.3349, 0.4952, 0.0127], ["N", 0.5038, 0.8328, 0.0139], ["N", 0.4932, 0.3262, 0.0136], ["N", 0.6709, 0.666, 0.0122], ["N", 0.8354, 0.9995, 0.0142], ["N", 0.6705, 0.1665, 0.0137], ["N", 0.8278, 0.4926, 0.0141], ["N", 0.0046, 0.8315, 0.0117], ["N", 0.9985, 0.3336, 0.0135], ["Ga", 0.1681, 0.668, 0.0525], ["Ga", 0.3321, 1.0, 0.0515], ["Ga", 0.1671, 0.1668, 0.0514], ["Ga", 0.3333, 0.4988, 0.0521], ["Ga", 0.5009, 0.8335, 0.0527], ["Ga", 0.4982, 0.3316, 0.0523], ["Ga", 0.6676, 0.6669, 0.0519], ["Ga", 0.8339, 0.9999, 0.0527], ["Ga", 0.6676, 0.167, 0.0527], ["Ga", 0.8325, 0.4991, 0.0528], ["Ga", 0.0016, 0.8334, 0.0514], ["Ga", 0.0, 0.3334, 0.0525], ["N", 0.0, 0.5, 0.0649], ["N", 0.1667, 0.8333, 0.0649], ["N", 0.0, 0.0, 0.0649], ["N", 0.1667, 0.3333, 0.0649], ["N", 0.3333, 0.6667, 0.0649], ["N", 0.3333, 0.1667, 0.0649], ["N", 0.5, 0.5, 0.0649], ["N", 0.6667, 0.8333, 0.0649], ["N", 0.5, 0.0, 0.0649], ["N", 0.6667, 0.3333, 0.0649], ["N", 0.8333, 0.6667, 0.0649], ["N", 0.8333, 0.1667, 0.0649], ["Ga", 0.0, 0.5, 0.1042], ["Ga", 0.1667, 0.8333, 0.1042], ["Ga", 0.0, 0.0, 0.1042], ["Ga", 0.1667, 0.3333, 0.1042], ["Ga", 0.3333, 0.6667, 0.1042], ["Ga", 0.3333, 0.1667, 0.1042], ["Ga", 0.5, 0.5, 0.1042], ["Ga", 0.6667, 0.8333, 0.1042], ["Ga", 0.5, 0.0, 0.1042], ["Ga", 0.6667, 0.3333, 0.1042], ["Ga", 0.8333, 0.6667, 0.1042], ["Ga", 0.8333, 0.1667, 0.1042], ["N", 0.1667, 0.6667, 0.117], ["N", 0.3333, 1.0, 0.117], ["N", 0.1667, 0.1667, 0.117], ["N", 0.3333, 0.5, 0.117], ["N", 0.5, 0.8333, 0.117], ["N", 0.5, 0.3333, 0.117], ["N", 0.6667, 0.6667, 0.117], ["N", 0.8333, 1.0, 0.117], ["N", 0.6667, 0.1667, 0.117], ["N", 0.8333, 0.5, 0.117], ["N", 0.0, 0.8333, 0.117], ["N", 1.0, 0.3333, 0.117], ["Ga", 0.1667, 0.6667, 0.1563], ["Ga", 0.3333, 1.0, 0.1563], ["Ga", 0.1667, 0.1667, 0.1563], ["Ga", 0.3333, 0.5, 0.1563], ["Ga", 0.5, 0.8333, 0.1563], ["Ga", 0.5, 0.3333, 0.1563], ["Ga", 0.6667, 0.6667, 0.1563], ["Ga", 0.8333, 1.0, 0.1563], ["Ga", 0.6667, 0.1667, 0.1563], ["Ga", 0.8333, 0.5, 0.1563], ["Ga", 0.0, 0.8333, 0.1563], ["Ga", 1.0, 0.3333, 0.1563], ["N", 0.0, 0.5, 0.1691], ["N", 0.1667, 0.8333, 0.1691], ["N", 0.0, 0.0, 0.1691], ["N", 0.1667, 0.3333, 0.1691], ["N", 0.3333, 0.6667, 0.1691], ["N", 0.3333, 0.1667, 0.1691], ["N", 0.5, 0.5, 0.1691], ["N", 0.6667, 0.8333, 0.1691], ["N", 0.5, 0.0, 0.1691], ["N", 0.6667, 0.3333, 0.1691], ["N", 0.8333, 0.6667, 0.1691], ["N", 0.8333, 0.1667, 0.1691], ["Ga", 0.0, 0.5, 0.2084], ["Ga", 0.1667, 0.8333, 0.2084], ["Ga", 0.0, 0.0, 0.2084], ["Ga", 0.1667, 0.3333, 0.2084], ["Ga", 0.3333, 0.6667, 0.2084], ["Ga", 0.3333, 0.1667, 0.2084], ["Ga", 0.5, 0.5, 0.2084], ["Ga", 0.6667, 0.8333, 0.2084], ["Ga", 0.5, 0.0, 0.2084], ["Ga", 0.6667, 0.3333, 0.2084], ["Ga", 0.8333, 0.6667, 0.2084], ["Ga", 0.8333, 0.1667, 0.2084], ["N", 0.1667, 0.6667, 0.2212], ["N", 0.3333, 1.0, 0.2212], ["N", 0.1667, 0.1667, 0.2212], ["N", 0.3333, 0.5, 0.2212], ["N", 0.5, 0.8333, 0.2212], ["N", 0.5, 0.3333, 0.2212], ["N", 0.6667, 0.6667, 0.2212], ["N", 0.8333, 1.0, 0.2212], ["N", 0.6667, 0.1667, 0.2212], ["N", 0.8333, 0.5, 0.2212], ["N", 0.0, 0.8333, 0.2212], ["N", 1.0, 0.3333, 0.2212], ["H", 0.3333, 1.0, 0.2417], ["H", 0.1667, 0.1667, 0.2417], ["H", 0.3333, 0.5, 0.2417], ["H", 0.5, 0.8333, 0.2417], ["H", 0.6667, 0.6667, 0.2417], ["H", 0.6667, 0.1667, 0.2417], ["H", 0.8333, 0.5, 0.2417], ["H", 0.0, 0.8333, 0.2417], ["H", 1.0, 0.3333, 0.2417], ["O", 0.4033, 0.0719, 0.926], ["O", 0.8962, 0.0813, 0.7345], ["O", 0.8624, 0.1472, 0.9616], ["O", 0.2959, 0.1632, 0.959], ["Si", 0.6551, 0.6122, 0.6565], ["P", 0.6196, 0.443, 0.9503], ["P", 0.3562, 0.6868, 0.9368], ["Si", 0.016, 0.7247, 0.6151], ["O", 0.3459, 0.681, 0.8235], ["O", 0.5225, 0.2435, 0.6357], ["O", 0.1484, 0.3477, 0.688], ["Si", 0.4943, 0.6343, 0.891], ["O", 0.3396, 0.6965, 0.7216], ["O", 0.6461, 0.0062, 0.72], ["O", 0.8717, 0.9782, 0.8122], ["O", 0.0363, 0.3814, 0.6463], ["Si", 0.7998, 0.6852, 0.8036], ["Si", 0.7807, 0.8778, 0.838], ["O", 0.3605, 0.0866, 0.8301], ["O", 0.8307, 0.97, 0.9193], ["O", 0.2578, 0.8743, 0.9625], ["O", 0.3313, 0.8799, 0.7974], ["O", 0.0052, 0.9195, 0.7328], ["O", 0.1554, 0.7841, 0.8972], ["O", 0.3722, 0.6676, 0.966], ["Si", 0.4639, 0.7886, 0.8441], ["O", 0.716, 0.8505, 0.599], ["O", 0.8579, 0.3961, 0.8357], ["O", 0.2806, 0.232, 0.8575], ["O", 0.7986, 0.5396, 0.8062], ["P", 0.8742, 0.2673, 0.8469], ["O", 0.9513, 0.8236, 0.7916], ["O", 0.1439, 0.1895, 0.7299], ["O", 0.9521, 0.5759, 0.9213], ["O", 0.1177, 0.0457, 0.8179], ["O", 0.6581, 0.4688, 0.7535], ["O", 0.3096, 0.488, 0.6439], ["O", 0.7091, 0.8579, 0.7511], ["O", 0.3422, 0.1855, 0.5979], ["O", 0.1563, 0.2184, 0.6447], ["O", 0.2595, 0.6346, 0.7707], ["O", 0.0051, 0.448, 0.597], ["P", 0.4044, 0.1272, 0.6177], ["O", 0.3765, 0.4088, 0.7145], ["O", 0.0341, 0.3179, 0.8507], ["O", 0.2828, 0.0527, 0.6395], ["O", 0.4659, 0.9359, 0.8431], ["Si", 0.675, 0.3794, 0.6252], ["O", 0.9805, 0.3175, 0.9186], ["O", 0.8185, 0.3376, 0.7875], ["O", 0.5394, 0.3027, 0.7142], ["O", 0.7799, 0.5677, 0.9606], ["Si", 0.0292, 0.3484, 0.8856], ["O", 0.4547, 0.603, 0.7538], ["O", 0.4242, 0.842, 0.9283], ["O", 0.0581, 0.99, 0.6716], ["Si", 0.587, 0.7313, 0.7689], ["O", 0.971, 0.9822, 0.964], ["O", 0.5679, 0.5014, 0.6801], ["O", 0.867, 0.9733, 0.6416], ["O", 0.0201, 0.6129, 0.6358], ["O", 0.3343, 0.2221, 0.6793], ["Si", 0.0972, 0.8915, 0.8944], ["O", 0.3382, 0.2488, 0.9104], ["O", 0.4573, 0.0386, 0.6042], ["O", 0.1565, 0.0059, 0.9194], ["Si", 0.9664, 0.4497, 0.6278], ["P", 0.3158, 0.6031, 0.7439], ["P", 0.8909, 0.4661, 0.8064], ["O", 0.4349, 0.7172, 0.8737], ["P", 0.9957, 0.9771, 0.7981], ["O", 0.8029, 0.7593, 0.6685], ["O", 0.4236, 0.6178, 0.9209], ["O", 0.7377, 0.0835, 0.7684], ["Si", 0.3023, 0.3223, 0.8844], ["O", 0.5355, 0.028, 0.9664], ["O", 0.1281, 0.3514, 0.9641], ["Si", 0.2115, 0.1236, 0.6585], ["O", 0.5642, 0.666, 0.6408], ["O", 0.0375, 0.0722, 0.7734], ["O", 0.3745, 0.6684, 0.6031], ["O", 0.6551, 0.3764, 0.5941], ["O", 0.7849, 0.137, 0.8326], ["O", 0.524, 0.4877, 0.9644], ["O", 0.9311, 0.817, 0.8985], ["O", 0.8813, 0.6529, 0.5965], ["Si", 0.9177, 0.5513, 0.9523], ["P", 0.5535, 0.3217, 0.7464], ["O", 0.0193, 0.6543, 0.975], ["O", 0.1993, 0.6186, 0.9301], ["Si", 0.6827, 0.1909, 0.7774], ["P", 0.0199, 0.0529, 0.74], ["Si", 0.4597, 0.3585, 0.6953], ["O", 0.9918, 0.8316, 0.6347], ["O", 0.6608, 0.7258, 0.8948], ["Si", 0.8484, 0.9966, 0.6083], ["O", 0.4374, 0.4768, 0.8809], ["P", 0.2989, 0.1266, 0.9298], ["P", 0.9266, 0.8868, 0.6541], ["O", 0.8518, 0.2718, 0.878], ["O", 0.5717, 0.1224, 0.8015], ["Si", 0.2133, 0.3476, 0.7166], ["O", 0.8018, 0.7423, 0.834], ["O", 0.6186, 0.4381, 0.9212], ["O", 0.1655, 0.3264, 0.8921], ["O", 0.4601, 0.484, 0.601], ["Si", 0.9821, 0.3077, 0.9498], ["O", 0.7045, 0.5245, 0.6387], ["O", 0.0911, 0.5201, 0.8836], ["O", 0.5163, 0.8073, 0.7852], ["Si", 0.4264, 0.5798, 0.6207], ["Si", 0.0986, 0.6243, 0.9059], ["Si", 0.3523, 0.7456, 0.7935], ["O", 0.2004, 0.4449, 0.7399], ["Si", 0.8374, 0.9838, 0.9517], ["Si", 0.436, 0.0084, 0.817], ["O", 0.6927, 0.8676, 0.9646], ["Si", 0.2292, 0.0844, 0.8431], ["O", 0.6213, 0.2233, 0.7514], ["O", 0.6697, 0.6781, 0.788], ["O", 0.616, 0.3177, 0.9653], ["Si", 0.1648, 0.3636, 0.6551], ["O", 0.8259, 0.1266, 0.601], ["O", 0.415, 0.2556, 0.7601], ["O", 0.6185, 0.8208, 0.8362], ["P", 0.7319, 0.0044, 0.7416], ["O", 0.8007, 0.3564, 0.6348], ["O", 0.1592, 0.819, 0.5994], ["O", 0.1489, 0.9668, 0.8659], ["O", 0.8436, 0.9467, 0.8669], ["O", 0.0382, 0.5653, 0.8023], ["O", 0.9158, 0.4058, 0.9626], ["Si", 0.4039, 0.9557, 0.9473], ["O", 0.9965, 0.0221, 0.5969], ["Si", 0.8141, 0.8642, 0.8953]]}, "structure_after_r2scan": {"lattice_angstrom": [[9.567, 5.524, 0.0], [-9.567, 5.524, 0.0], [0.0, 0.0, 49.86]], "sites_fractional": [["Ga", 0.9996, 0.4963, 0.5625], ["Ga", 0.1659, 0.8307, 0.563], ["Ga", 0.0006, 0.9986, 0.5608], ["Ga", 0.166, 0.3338, 0.5567], ["Ga", 0.3382, 0.6668, 0.5668], ["Ga", 0.336, 0.169, 0.561], ["Ga", 0.5, 0.4952, 0.565], ["Ga", 0.6709, 0.833, 0.5634], ["Ga", 0.4961, 0.0048, 0.5659], ["Ga", 0.6691, 0.3371, 0.5599], ["Ga", 0.8382, 0.6635, 0.5622], ["Ga", 0.834, 0.1612, 0.5644], ["N", 0.1713, 0.6642, 0.5512], ["N", 0.3325, 0.9992, 0.5501], ["N", 0.1692, 0.1679, 0.5492], ["N", 0.3349, 0.5015, 0.5503], ["N", 0.5015, 0.8382, 0.5527], ["N", 0.499, 0.3343, 0.5484], ["N", 0.667, 0.6622, 0.5511], ["N", 0.8334, 0.9988, 0.5483], ["N", 0.6665, 0.1645, 0.5517], ["N", 0.8383, 0.4987, 0.5479], ["N", 0.0025, 0.8335, 0.5489], ["N", 0.9963, 0.3265, 0.5489], ["Ga", 0.168, 0.6662, 0.5118], ["Ga", 0.3335, 0.9992, 0.511], ["Ga", 0.1669, 0.1658, 0.5099], ["Ga", 0.3355, 0.5025, 0.5109], ["Ga", 0.5002, 0.8346, 0.5124], ["Ga", 0.4998, 0.3345, 0.5102], ["Ga", 0.6669, 0.666, 0.5116], ["Ga", 0.8328, 1.0, 0.5104], ["Ga", 0.6664, 0.1652, 0.5116], ["Ga", 0.8346, 0.5005, 0.5099], ["Ga", 0.0003, 0.8329, 0.5105], ["Ga", 0.9976, 0.332, 0.5101], ["N", 0.0, 0.5, 0.4978], ["N", 0.1667, 0.8333, 0.4978], ["N", 0.0, 0.0, 0.4978], ["N", 0.1667, 0.3333, 0.4978], ["N", 0.3333, 0.6667, 0.4978], ["N", 0.3333, 0.1667, 0.4978], ["N", 0.5, 0.5, 0.4978], ["N", 0.6667, 0.8333, 0.4978], ["N", 0.5, 0.0, 0.4978], ["N", 0.6667, 0.3333, 0.4978], ["N", 0.8333, 0.6667, 0.4978], ["N", 0.8333, 0.1667, 0.4978], ["Ga", 0.0, 0.5, 0.4585], ["Ga", 0.1667, 0.8333, 0.4585], ["Ga", 0.0, 0.0, 0.4585], ["Ga", 0.1667, 0.3333, 0.4585], ["Ga", 0.3333, 0.6667, 0.4585], ["Ga", 0.3333, 0.1667, 0.4585], ["Ga", 0.5, 0.5, 0.4585], ["Ga", 0.6667, 0.8333, 0.4585], ["Ga", 0.5, 0.0, 0.4585], ["Ga", 0.6667, 0.3333, 0.4585], ["Ga", 0.8333, 0.6667, 0.4585], ["Ga", 0.8333, 0.1667, 0.4585], ["N", 0.1667, 0.6667, 0.4457], ["N", 0.3333, 1.0, 0.4457], ["N", 0.1667, 0.1667, 0.4457], ["N", 0.3333, 0.5, 0.4457], ["N", 0.5, 0.8333, 0.4457], ["N", 0.5, 0.3333, 0.4457], ["N", 0.6667, 0.6667, 0.4457], ["N", 0.8333, 1.0, 0.4457], ["N", 0.6667, 0.1667, 0.4457], ["N", 0.8333, 0.5, 0.4457], ["N", 0.0, 0.8333, 0.4457], ["N", 1.0, 0.3333, 0.4457], ["Ga", 0.1667, 0.6667, 0.4065], ["Ga", 0.3333, 1.0, 0.4065], ["Ga", 0.1667, 0.1667, 0.4065], ["Ga", 0.3333, 0.5, 0.4065], ["Ga", 0.5, 0.8333, 0.4065], ["Ga", 0.5, 0.3333, 0.4065], ["Ga", 0.6667, 0.6667, 0.4065], ["Ga", 0.8333, 1.0, 0.4065], ["Ga", 0.6667, 0.1667, 0.4065], ["Ga", 0.8333, 0.5, 0.4065], ["Ga", 0.0, 0.8333, 0.4065], ["Ga", 1.0, 0.3333, 0.4065], ["N", 0.0, 0.5, 0.3936], ["N", 0.1667, 0.8333, 0.3936], ["N", 0.0, 0.0, 0.3936], ["N", 0.1667, 0.3333, 0.3936], ["N", 0.3333, 0.6667, 0.3936], ["N", 0.3333, 0.1667, 0.3936], ["N", 0.5, 0.5, 0.3936], ["N", 0.6667, 0.8333, 0.3936], ["N", 0.5, 0.0, 0.3936], ["N", 0.6667, 0.3333, 0.3936], ["N", 0.8333, 0.6667, 0.3936], ["N", 0.8333, 0.1667, 0.3936], ["Ga", 0.0, 0.5, 0.3544], ["Ga", 0.1667, 0.8333, 0.3544], ["Ga", 0.0, 0.0, 0.3544], ["Ga", 0.1667, 0.3333, 0.3544], ["Ga", 0.3333, 0.6667, 0.3544], ["Ga", 0.3333, 0.1667, 0.3544], ["Ga", 0.5, 0.5, 0.3544], ["Ga", 0.6667, 0.8333, 0.3544], ["Ga", 0.5, 0.0, 0.3544], ["Ga", 0.6667, 0.3333, 0.3544], ["Ga", 0.8333, 0.6667, 0.3544], ["Ga", 0.8333, 0.1667, 0.3544], ["N", 0.1667, 0.6667, 0.3415], ["N", 0.3333, 1.0, 0.3415], ["N", 0.1667, 0.1667, 0.3415], ["N", 0.3333, 0.5, 0.3415], ["N", 0.5, 0.8333, 0.3415], ["N", 0.5, 0.3333, 0.3415], ["N", 0.6667, 0.6667, 0.3415], ["N", 0.8333, 1.0, 0.3415], ["N", 0.6667, 0.1667, 0.3415], ["N", 0.8333, 0.5, 0.3415], ["N", 0.0, 0.8333, 0.3415], ["N", 1.0, 0.3333, 0.3415], ["H", 0.3333, 1.0, 0.3211], ["H", 0.1667, 0.1667, 0.3211], ["H", 0.3333, 0.5, 0.3211], ["H", 0.5, 0.8333, 0.3211], ["H", 0.6667, 0.6667, 0.3211], ["H", 0.6667, 0.1667, 0.3211], ["H", 0.8333, 0.5, 0.3211], ["H", 0.0, 0.8333, 0.3211], ["H", 1.0, 0.3333, 0.3211], ["Ga", 0.001, 0.5083, 0.0022], ["Ga", 0.1683, 0.8264, 0.9956], ["Ga", 0.9978, 0.9981, 0.9997], ["Ga", 0.1618, 0.3356, 0.9989], ["Ga", 0.3373, 0.6675, 0.0027], ["Ga", 0.3279, 0.1645, 0.9982], ["Ga", 0.5003, 0.4984, 0.001], ["Ga", 0.6674, 0.8361, 0.0004], ["Ga", 0.5007, 0.002, 0.0016], ["Ga", 0.6591, 0.3283, 0.001], ["Ga", 0.8347, 0.6634, 0.0008], ["Ga", 0.8328, 0.1655, 0.0019], ["N", 0.1741, 0.6691, 0.0141], ["N", 0.3307, 0.0015, 0.0122], ["N", 0.1643, 0.1684, 0.0113], ["N", 0.333, 0.497, 0.0125], ["N", 0.5024, 0.8353, 0.0137], ["N", 0.4921, 0.3281, 0.0133], ["N", 0.6689, 0.6682, 0.0123], ["N", 0.8342, 0.0016, 0.014], ["N", 0.6691, 0.1688, 0.0134], ["N", 0.8266, 0.4952, 0.0138], ["N", 0.0029, 0.8328, 0.0113], ["N", 0.9971, 0.3362, 0.0133], ["Ga", 0.1681, 0.6684, 0.0526], ["Ga", 0.332, 0.0003, 0.0514], ["Ga", 0.1668, 0.1671, 0.0513], ["Ga", 0.3328, 0.4989, 0.0521], ["Ga", 0.5007, 0.834, 0.0526], ["Ga", 0.498, 0.3317, 0.0522], ["Ga", 0.6674, 0.6673, 0.052], ["Ga", 0.8337, 0.0001, 0.0526], ["Ga", 0.6673, 0.1673, 0.0525], ["Ga", 0.8321, 0.4992, 0.0527], ["Ga", 0.0016, 0.8336, 0.0512], ["Ga", 0.9999, 0.3337, 0.0524], ["N", 0.0, 0.5, 0.0649], ["N", 0.1667, 0.8333, 0.0649], ["N", 0.0, 0.0, 0.0649], ["N", 0.1667, 0.3333, 0.0649], ["N", 0.3333, 0.6667, 0.0649], ["N", 0.3333, 0.1667, 0.0649], ["N", 0.5, 0.5, 0.0649], ["N", 0.6667, 0.8333, 0.0649], ["N", 0.5, 0.0, 0.0649], ["N", 0.6667, 0.3333, 0.0649], ["N", 0.8333, 0.6667, 0.0649], ["N", 0.8333, 0.1667, 0.0649], ["Ga", 0.0, 0.5, 0.1042], ["Ga", 0.1667, 0.8333, 0.1042], ["Ga", 0.0, 0.0, 0.1042], ["Ga", 0.1667, 0.3333, 0.1042], ["Ga", 0.3333, 0.6667, 0.1042], ["Ga", 0.3333, 0.1667, 0.1042], ["Ga", 0.5, 0.5, 0.1042], ["Ga", 0.6667, 0.8333, 0.1042], ["Ga", 0.5, 0.0, 0.1042], ["Ga", 0.6667, 0.3333, 0.1042], ["Ga", 0.8333, 0.6667, 0.1042], ["Ga", 0.8333, 0.1667, 0.1042], ["N", 0.1667, 0.6667, 0.117], ["N", 0.3333, 1.0, 0.117], ["N", 0.1667, 0.1667, 0.117], ["N", 0.3333, 0.5, 0.117], ["N", 0.5, 0.8333, 0.117], ["N", 0.5, 0.3333, 0.117], ["N", 0.6667, 0.6667, 0.117], ["N", 0.8333, 1.0, 0.117], ["N", 0.6667, 0.1667, 0.117], ["N", 0.8333, 0.5, 0.117], ["N", 0.0, 0.8333, 0.117], ["N", 1.0, 0.3333, 0.117], ["Ga", 0.1667, 0.6667, 0.1563], ["Ga", 0.3333, 1.0, 0.1563], ["Ga", 0.1667, 0.1667, 0.1563], ["Ga", 0.3333, 0.5, 0.1563], ["Ga", 0.5, 0.8333, 0.1563], ["Ga", 0.5, 0.3333, 0.1563], ["Ga", 0.6667, 0.6667, 0.1563], ["Ga", 0.8333, 1.0, 0.1563], ["Ga", 0.6667, 0.1667, 0.1563], ["Ga", 0.8333, 0.5, 0.1563], ["Ga", 0.0, 0.8333, 0.1563], ["Ga", 1.0, 0.3333, 0.1563], ["N", 0.0, 0.5, 0.1691], ["N", 0.1667, 0.8333, 0.1691], ["N", 0.0, 0.0, 0.1691], ["N", 0.1667, 0.3333, 0.1691], ["N", 0.3333, 0.6667, 0.1691], ["N", 0.3333, 0.1667, 0.1691], ["N", 0.5, 0.5, 0.1691], ["N", 0.6667, 0.8333, 0.1691], ["N", 0.5, 0.0, 0.1691], ["N", 0.6667, 0.3333, 0.1691], ["N", 0.8333, 0.6667, 0.1691], ["N", 0.8333, 0.1667, 0.1691], ["Ga", 0.0, 0.5, 0.2084], ["Ga", 0.1667, 0.8333, 0.2084], ["Ga", 0.0, 0.0, 0.2084], ["Ga", 0.1667, 0.3333, 0.2084], ["Ga", 0.3333, 0.6667, 0.2084], ["Ga", 0.3333, 0.1667, 0.2084], ["Ga", 0.5, 0.5, 0.2084], ["Ga", 0.6667, 0.8333, 0.2084], ["Ga", 0.5, 0.0, 0.2084], ["Ga", 0.6667, 0.3333, 0.2084], ["Ga", 0.8333, 0.6667, 0.2084], ["Ga", 0.8333, 0.1667, 0.2084], ["N", 0.1667, 0.6667, 0.2212], ["N", 0.3333, 1.0, 0.2212], ["N", 0.1667, 0.1667, 0.2212], ["N", 0.3333, 0.5, 0.2212], ["N", 0.5, 0.8333, 0.2212], ["N", 0.5, 0.3333, 0.2212], ["N", 0.6667, 0.6667, 0.2212], ["N", 0.8333, 1.0, 0.2212], ["N", 0.6667, 0.1667, 0.2212], ["N", 0.8333, 0.5, 0.2212], ["N", 0.0, 0.8333, 0.2212], ["N", 1.0, 0.3333, 0.2212], ["H", 0.3333, 1.0, 0.2417], ["H", 0.1667, 0.1667, 0.2417], ["H", 0.3333, 0.5, 0.2417], ["H", 0.5, 0.8333, 0.2417], ["H", 0.6667, 0.6667, 0.2417], ["H", 0.6667, 0.1667, 0.2417], ["H", 0.8333, 0.5, 0.2417], ["H", 0.0, 0.8333, 0.2417], ["H", 1.0, 0.3333, 0.2417], ["O", 0.4007, 0.078, 0.9253], ["O", 0.8942, 0.0876, 0.7347], ["O", 0.8571, 0.1479, 0.9612], ["O", 0.2946, 0.1705, 0.9585], ["Si", 0.6573, 0.6103, 0.6567], ["P", 0.6202, 0.4524, 0.9503], ["P", 0.3516, 0.6924, 0.9365], ["Si", 0.0241, 0.7234, 0.6152], ["O", 0.3454, 0.6861, 0.8237], ["O", 0.5267, 0.2473, 0.6353], ["O", 0.1523, 0.352, 0.6878], ["Si", 0.4908, 0.6384, 0.8913], ["O", 0.3425, 0.7089, 0.7214], ["O", 0.6439, 0.0073, 0.7206], ["O", 0.8695, 0.9792, 0.8124], ["O", 0.0372, 0.3727, 0.6451], ["Si", 0.7999, 0.687, 0.8036], ["Si", 0.7781, 0.8782, 0.8382], ["O", 0.358, 0.0888, 0.8311], ["O", 0.8254, 0.9731, 0.9192], ["O", 0.2526, 0.8821, 0.9616], ["O", 0.3355, 0.8876, 0.7977], ["O", 0.0063, 0.9301, 0.7314], ["O", 0.1498, 0.7872, 0.8963], ["O", 0.3618, 0.6729, 0.9658], ["Si", 0.4627, 0.7923, 0.8447], ["O", 0.7188, 0.8493, 0.5987], ["O", 0.8424, 0.3881, 0.836], ["O", 0.276, 0.2385, 0.8568], ["O", 0.8034, 0.544, 0.806], ["P", 0.8625, 0.2622, 0.8476], ["O", 0.9505, 0.8265, 0.7915], ["O", 0.1418, 0.1997, 0.7306], ["O", 0.9477, 0.5795, 0.9212], ["O", 0.1179, 0.0492, 0.8175], ["O", 0.6511, 0.4656, 0.7556], ["O", 0.3104, 0.4862, 0.6432], ["O", 0.7108, 0.8626, 0.7517], ["O", 0.3449, 0.1857, 0.5979], ["O", 0.1615, 0.2162, 0.6452], ["O", 0.2618, 0.645, 0.7705], ["O", 0.011, 0.4453, 0.5964], ["P", 0.4083, 0.1291, 0.6179], ["O", 0.3791, 0.4136, 0.7141], ["O", 0.023, 0.3166, 0.8506], ["O", 0.2879, 0.0533, 0.6396], ["O", 0.4668, 0.9402, 0.8437], ["Si", 0.6793, 0.3825, 0.6248], ["O", 0.976, 0.3192, 0.9184], ["O", 0.8206, 0.3402, 0.7875], ["O", 0.5419, 0.3058, 0.7154], ["O", 0.7816, 0.5755, 0.9607], ["Si", 0.0214, 0.3504, 0.8853], ["O", 0.4563, 0.6118, 0.7532], ["O", 0.4187, 0.8472, 0.9278], ["O", 0.0621, 0.9846, 0.6714], ["Si", 0.5882, 0.7354, 0.7692], ["O", 0.9656, 0.983, 0.9636], ["O", 0.5689, 0.4951, 0.6794], ["O", 0.8711, 0.9695, 0.6417], ["O", 0.0302, 0.6109, 0.6353], ["O", 0.3361, 0.219, 0.6803], ["Si", 0.0927, 0.896, 0.8943], ["O", 0.3333, 0.2528, 0.9098], ["O", 0.4622, 0.0422, 0.604], ["O", 0.1534, 0.0106, 0.9192], ["Si", 0.9713, 0.4469, 0.6273], ["P", 0.3188, 0.6148, 0.7436], ["P", 0.8893, 0.4644, 0.8074], ["O", 0.4308, 0.7213, 0.8743], ["P", 0.9938, 0.9795, 0.7982], ["O", 0.8053, 0.7569, 0.669], ["O", 0.4235, 0.6252, 0.9215], ["O", 0.7359, 0.0855, 0.7692], ["Si", 0.2968, 0.3271, 0.8838], ["O", 0.5311, 0.0335, 0.9659], ["O", 0.1222, 0.3523, 0.9637], ["Si", 0.2157, 0.1208, 0.6592], ["O", 0.5669, 0.6646, 0.641], ["O", 0.0329, 0.0737, 0.7735], ["O", 0.3798, 0.6689, 0.6026], ["O", 0.658, 0.3802, 0.5937], ["O", 0.776, 0.1306, 0.8335], ["O", 0.5246, 0.4971, 0.9642], ["O", 0.9268, 0.8196, 0.8987], ["O", 0.8936, 0.6476, 0.5955], ["Si", 0.916, 0.553, 0.9522], ["P", 0.547, 0.3201, 0.748], ["O", 0.0238, 0.6536, 0.9742], ["O", 0.1966, 0.6214, 0.9284], ["Si", 0.6813, 0.1936, 0.7782], ["P", 0.0192, 0.0607, 0.74], ["Si", 0.4613, 0.3571, 0.6961], ["O", 0.9896, 0.824, 0.6345], ["O", 0.6575, 0.7281, 0.8944], ["Si", 0.8525, 0.9935, 0.6085], ["O", 0.4319, 0.4816, 0.8808], ["P", 0.2959, 0.1321, 0.9293], ["P", 0.9297, 0.8825, 0.6543], ["O", 0.8421, 0.2692, 0.8785], ["O", 0.5733, 0.1301, 0.8029], ["Si", 0.2168, 0.3558, 0.7167], ["O", 0.8007, 0.7436, 0.8339], ["O", 0.6182, 0.4493, 0.9211], ["O", 0.1596, 0.3305, 0.8914], ["O", 0.4637, 0.4851, 0.6008], ["Si", 0.9759, 0.3085, 0.9495], ["O", 0.7104, 0.5286, 0.638], ["O", 0.0795, 0.5214, 0.8827], ["O", 0.5179, 0.8109, 0.7858], ["Si", 0.4301, 0.5802, 0.6207], ["Si", 0.0923, 0.6274, 0.9052], ["Si", 0.3543, 0.7521, 0.7939], ["O", 0.2042, 0.4574, 0.739], ["Si", 0.8319, 0.9853, 0.9516], ["Si", 0.437, 0.0142, 0.818], ["O", 0.6871, 0.8688, 0.9643], ["Si", 0.2262, 0.0893, 0.8431], ["O", 0.6167, 0.2219, 0.7524], ["O", 0.6704, 0.6806, 0.788], ["O", 0.6154, 0.3256, 0.9647], ["Si", 0.1679, 0.3613, 0.655], ["O", 0.8335, 0.1254, 0.6007], ["O", 0.4045, 0.2467, 0.7596], ["O", 0.6155, 0.819, 0.8368], ["P", 0.7307, 0.0082, 0.7423], ["O", 0.8048, 0.3577, 0.6336], ["O", 0.166, 0.8225, 0.5994], ["O", 0.1419, 0.9726, 0.8659], ["O", 0.842, 0.9488, 0.8669], ["O", 0.0388, 0.5583, 0.8048], ["O", 0.9076, 0.4044, 0.9618], ["Si", 0.3999, 0.9618, 0.9467], ["O", 0.9985, 0.0151, 0.5968], ["Si", 0.8101, 0.8668, 0.8953]]}, "definitions": "The barrier for holes is the channel's valence edge less the insulator's, and that for electrons is the insulator's conduction edge less the channel's. By our own rule, the glass's valence edge passes over one filled level for every 20 anions, which in oxides usually puts it 0.2 to 0.7 eV under the highest, and with nitrogen can put it further. Its conduction edge passes over up to as many empty levels that are spread over fewer than ten atoms.", "run_times": ["r²SCAN and HSE06 on the channel's crystal (4 atoms): 11 s on 16 vCPUs (Intel Xeon).", "melt, quench and vibrations of the glass with PET-MAD, 6 runs (107 atoms): 1,689 to 2,292 s each on 4 vCPUs (AMD EPYC).", "r²SCAN relaxation of the glass in the DFT code, 6 runs (107 atoms): 137 to 376 s each on 16 vCPUs (AMD EPYC).", "levels of the glass in the DFT code, once with HSE06 and twice with dielectric-dependent PBE0, 6 runs (107 atoms): 205 to 397 s each on 16 vCPUs (AMD EPYC, Intel Xeon).", "melt and quench of the insulator on the channel with PET-MAD, 10 runs (303 atoms): 661 to 2,036 s each on 16 vCPUs (AMD EPYC, Intel Xeon).", "r²SCAN relaxation of the stack in the DFT code, 10 runs (393 atoms): 378 to 1,848 s each on 16 vCPUs (AMD EPYC, Intel Xeon)."]}